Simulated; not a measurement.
{"title": "On ZnF₂(110) with one added ZnF₂ unit, one Zn atom takes 1 hfac in exchange for the surface's halide", "sort": "ligand exchange", "process": "A model of a step in thermal atomic layer etching. Materials and reagents are varied systematically, so this pair needn't be a known or workable etch.", "surface": "ZnF₂(110) with one added ZnF₂ unit. The reacting atom is the added Zn. It starts with 5 F as neighbours, of which no F is terminal.", "notation": "Each energy is that of its equation's right side less the left, so it's negative where energy is released. What isn't in square brackets is a gas. hfac is hexafluoroacetylacetonate.", "series": [{"series": "On fluorides and fluorinated surfaces, a metal atom takes 1 hfac in exchange for the surface's halide", "what_changes": "the surface", "here": "ZnF₂(110) with one added ZnF₂ unit"}, {"series": "On surfaces of ZnF₂, a metal atom takes 1 hfac in exchange for the surface's halide", "what_changes": "the face or the site", "here": "ZnF₂(110) with one added ZnF₂ unit"}, {"series": "On ZnF₂(110) with one added ZnF₂ unit, one Zn atom takes 1 of an anionic ligand in exchange for the surface's halide", "what_changes": "the ligand", "here": "hfac"}, {"series": "On ZnF₂(110) with one added ZnF₂ unit, one Zn atom takes one hfac after another", "what_changes": "their number", "here": 1}], "method": {"slab": "The slab was cut from the crystal, at r²SCAN+rVV10's lattice, as a stoichiometric and nonpolar one whose ending the learned potential PET-MAD chose. Both its sides were relaxed in r²SCAN+rVV10 before its lowest atoms were held. One formula unit was then put on top, in the lowest place that the potential found, as a model of a rough surface. For this record DFT relaxed all but the 40 held atoms of the slab's 147 (Zn₄₉F₉₈), in a periodic cell of 13.24 by 14.13 Å at 62° (1.65 nm²) that is 30 Å high.", "dft": "Plane-wave PAW DFT in our DFT code, with a cutoff of 570 eV (around which the plane waves fade out), the Γ point alone, Gaussian smearing of 0.02 eV and a dipole correction. Each gas is one molecule in a box, at the same cutoff. Structures were converged on r²SCAN+rVV10's own forces, to 0.03 eV/Å unless a doubt says otherwise, by our optimiser, in which a learned potential only chooses the next point. Each energy is then a single point with a search for lower electronic states, magnetic ones included. The values in HSE06-D3(BJ), rev-vdW-DF2, RPBE and ωB97M-V are such single points on r²SCAN+rVV10's structures, and not those methods' own minima or saddles. RPBE has no dispersion term, so can put a state that dispersion binds, as it does a large adsorbed molecule, far too high.", "search": "Each changed surface was searched with the potential PET-MAD-S 1.6, learned from r²SCAN without spin, with D3(BJ) added, in 144 to 480 relaxations from random starts, short hot dynamics, ligands placed anew and hops of anions. Only forms in which every ligand is whole and bonded to the reacting atom, and no other metal atom has moved by over 1.6 Å, were counted. Those counts include a deeper search, from new starts and with more moves of anions, for the surface without its Zn atom and 2 F. The vacancy was also searched without the limit on moves, which gained 0.1 eV at most. Molecules' shapes and spins were searched with the learned potential OrbMol-v2. DFT relaxed the lowest one or few of each, and its own lowest is given. A lower form may exist.", "crystal": "The bulk crystal is ZnF₂ in the space group P4_2/mnm, relaxed in r²SCAN+rVV10, with a 5×5×7 mesh of k-points."}, "known_errors": ["This sort missed our check against the temperatures at which chlorosilanes and TiCl₄ begin to etch fluoride powders, which tests only an order. Over 17 cases, the energy of an atom's whole removal from one flat face in r²SCAN+rVV10 put 28 of 38 like pairs (74%) in the measured order, where the mark was 75% and chance gives 50%. Those cases rest on seven slabs, and no other ligand or sort of surface was tested.", "A search with twice the effort and another seed led DFT to a form of one of the changed surfaces over 0.1 eV lower in 11 of 46 repeated cases (by up to 1.33 eV). Those repeats were made without any deeper search. On halides, slabs with 1.5 to 2.1 times the atoms changed 12 cases' energies by 0.076 eV on average (2.1% of their mean size), and by at most 0.22. VASP, on the same structures and where it found the same total moments, changed 26 cases' energies by 0.035 eV on average (1.3% of their mean size), and by at most 0.18. A finer k-mesh changed 24 cases' energies by 0.007 eV on average (0.2% of their mean size), and by at most 0.08.", "With two or more ligands on the atom, one search alone can miss a far lower form. ", "Molecules and crystals passed our check of the changes between like cases, against measured or tabulated enthalpies, which include the vibrations that these energies lack. r²SCAN+rVV10's mean errors, with their shares of the enthalpies' mean size, were 0.17 eV (5%) for 19 sublimations of halides, 0.10 eV (9%) for 13 gaseous dimers and adducts, 0.31 eV (33%) for 9 gas reactions that each exchange two to four F for Cl (half of it from InF₃ alone) and 0.33 eV (35%) for 4 reactions that form gaseous acetylacetonates. In the first two groups its values mostly lie above the enthalpies. On r²SCAN+rVV10's structures the four shares were 4, 8, 50 and 52% in HSE06-D3(BJ); 11, 10, 39 and 46% in rev-vdW-DF2; 43, 42, 41 and 53% in RPBE; 4, 5, 35 and 24% in ωB97M-V.", "Energies are electronic ones, extrapolated to no smearing, with no zero-point, thermal or entropy terms and no spin–orbit coupling. They hold for this slab and coverage, and the slab's size wasn't varied for this case.", "These are differences between minima. No barrier was calculated, nor any decomposition of the ligands, and each gas is the one written molecule, though some would condense or form larger ones."], "values": [{"quantity": "energy to take up the last ligand from its acid", "definition": "[the starting surface] + Hhfac → [the surface with 1 hfac on its Zn atom and 1 F fewer] + HF", "eV": {"r²SCAN+rVV10": -0.97, "HSE06-D3(BJ)": -0.83, "rev-vdW-DF2": -0.73, "RPBE": 0.0, "ωB97M-V": -0.93}, "agreement": "The 4 methods with dispersion agree on the sign, and span 0.24 eV, or 25% of r²SCAN+rVV10's value."}, {"quantity": "energy for the atom to leave with its ligands", "definition": "[the surface with 1 hfac on its Zn atom and 1 F fewer] → [the surface without its Zn atom and 2 F] + ZnF(hfac)", "eV": {"r²SCAN+rVV10": 3.01, "HSE06-D3(BJ)": 2.46, "rev-vdW-DF2": 2.16, "RPBE": 0.48, "ωB97M-V": 2.8}, "agreement": "The 4 methods with dispersion agree on the sign, and span 0.85 eV, or 28% of r²SCAN+rVV10's value. RPBE, without dispersion, has the same sign as r²SCAN+rVV10."}, {"quantity": "energy for the atom to leave as its plain halide", "definition": "[the starting surface] → [the surface without its Zn atom and 2 F] + ZnF₂", "eV": {"r²SCAN+rVV10": 2.56, "HSE06-D3(BJ)": 2.16, "rev-vdW-DF2": 1.79, "RPBE": 0.72, "ωB97M-V": 2.41}, "agreement": "The 4 methods with dispersion agree on the sign, and span 0.77 eV, or 30% of r²SCAN+rVV10's value. RPBE, without dispersion, has the same sign as r²SCAN+rVV10."}, {"quantity": "energy of the whole removal from this site", "definition": "[the starting surface] + Hhfac → [the surface without its Zn atom and 2 F] + ZnF(hfac) + HF", "eV": {"r²SCAN+rVV10": 2.04, "HSE06-D3(BJ)": 1.63, "rev-vdW-DF2": 1.43, "RPBE": 0.48, "ωB97M-V": 1.87}, "agreement": "The 4 methods with dispersion agree on the sign, and span 0.61 eV, or 30% of r²SCAN+rVV10's value. RPBE, without dispersion, has the same sign as r²SCAN+rVV10."}, {"quantity": "energy of the whole removal from the bulk crystal", "definition": "[one Zn atom's share of the bulk crystal] + Hhfac → ZnF(hfac) + HF", "eV": {"r²SCAN+rVV10": 2.33, "HSE06-D3(BJ)": 2.05, "rev-vdW-DF2": 1.81, "RPBE": 1.03, "ωB97M-V": 2.19}, "agreement": "The 4 methods with dispersion agree on the sign, and span 0.52 eV, or 22% of r²SCAN+rVV10's value. RPBE, without dispersion, has the same sign as r²SCAN+rVV10."}], "states": {"about": "All of these are r²SCAN+rVV10's, unless a key names another method. An atom's number is its place in the cell, and a bonded neighbour is any atom within about 1.3 times the sum of the covalent radii. A slab's gap and edges are those of the whole thin slab at its k-points, surface states and underside included, so they aren't the material's own. Where a molecule has no bound empty level, its LUMO is a state of its box. The dipole is the whole cell's, and is positive where its positive end is on top. Numbers differ from state to state. Positions are those of the reacting atom, its ligands and their bonded neighbours, or of the atoms around a vacancy, with the vacuum along +z.", "each": [{"state": "the starting surface", "formula": "Zn₄₉F₉₈", "bonded_neighbours_Å": {"Zn145": "F146 1.90, F147 1.90, F131 2.05, F130 2.05, F100 2.15"}, "bonds_that_tie_it_to_the_surface_Å": {"Zn145": [1.9, 1.9, 2.05, 2.05, 2.15]}, "bader_charges_e": {"Zn145": 1.5}, "gap_eV": {"r²SCAN+rVV10": 3.8, "HSE06-D3(BJ)": 5.57}, "band_edges_from_the_vacuum_eV": {"r²SCAN+rVV10": {"highest_filled": -8.2, "lowest_empty": -4.39}, "HSE06-D3(BJ)": {"highest_filled": -9.48, "lowest_empty": -3.92}}, "dipole_e_Å": 0.12, "positions_Å": "F100 11.35 7.80 13.61; F130 13.14 6.45 15.10; F131 13.14 9.15 15.11; Zn145 11.72 7.80 15.73; F146 10.47 6.38 15.80; F147 10.47 9.23 15.80"}, {"state": "the surface with 1 hfac on its Zn atom and 1 F fewer", "formula": "Zn₄₉C₅HO₂F₁₀₃", "other_starts_relaxed_by_dft_lie_higher_by_eV": [0.0], "bonded_neighbours_Å": {"Zn144": "F146 1.91, F145 2.04, F130 2.23, F100 2.28, O159 1.93, O147 2.09"}, "bonds_that_tie_it_to_the_surface_Å": {"Zn144": [1.91, 2.04, 2.23, 2.28]}, "ligands'_bonds_to_metal_atoms_Å": ["hfac: O147–Zn44 2.16, O147–Zn144 2.09, O159–Zn144 1.93"], "rise_from_its_starting_place_Å": 0.25, "bader_charges_e": {"Zn144": 1.48, "O147": -1.21, "O159": -1.18, "sum over the ligands": -0.69}, "gap_eV": {"r²SCAN+rVV10": 3.41, "HSE06-D3(BJ)": 4.28}, "band_edges_from_the_vacuum_eV": {"r²SCAN+rVV10": {"highest_filled": -7.78, "lowest_empty": -4.37}, "HSE06-D3(BJ)": {"highest_filled": -8.29, "lowest_empty": -4.01}}, "dipole_e_Å": 0.3, "positions_Å": "Zn44 9.96 9.39 13.95; Zn46 9.97 12.51 13.81; F100 11.31 7.85 13.76; F130 13.15 9.20 15.07; Zn144 11.81 7.66 15.98; F145 13.14 6.40 15.08; F146 10.40 6.39 15.82; O147 10.53 9.31 16.04; C148 10.64 10.14 17.00; C149 9.64 11.31 16.99; F150 10.04 12.26 16.07; F151 9.56 11.94 18.15; F152 8.43 10.89 16.64; C153 11.53 10.11 18.06; C154 12.47 9.10 18.30; C155 13.44 9.27 19.49; F156 13.15 10.34 20.24; F157 13.41 8.19 20.27; F158 14.68 9.42 19.02; O159 12.65 8.03 17.68; H160 11.49 10.93 18.76"}, {"state": "Hhfac", "formula": "C₅H₂O₂F₆", "bonded_neighbours_Å": {"H1": "O14 1.01"}, "bader_charges_e": {"H1": 0.65, "O14": -1.16}}, {"state": "HF", "formula": "HF", "bonded_neighbours_Å": {"H1": "F2 0.92"}, "bader_charges_e": {"H1": 0.72, "F2": -0.72}}, {"state": "the surface without its Zn atom and 2 F", "formula": "Zn₄₈F₉₆", "bonded_neighbours_Å": {"F100": "Zn43 2.00, Zn44 2.00, Zn24 2.08", "F130": "Zn24 1.93, Zn22 1.93", "F131": "Zn24 1.93, Zn26 1.93", "Zn43": "F87 1.96, F100 2.00, F97 2.00, F120 2.00, F123 2.00", "Zn44": "F91 1.96, F103 2.00, F100 2.00, F123 2.00, F126 2.00"}, "gap_eV": {"r²SCAN+rVV10": 3.8, "HSE06-D3(BJ)": 5.56}, "dipole_e_Å": -0.01, "positions_Å": "Zn43 9.97 6.24 13.81; Zn44 9.97 9.36 13.81; F100 11.21 7.80 13.89; F130 13.21 6.24 15.13; F131 13.22 9.36 15.13"}, {"state": "ZnF(hfac)", "formula": "ZnC₅HO₂F₇", "bonded_neighbours_Å": {"Zn1": "F2 1.74, O15 1.92, O3 1.92"}, "bader_charges_e": {"Zn1": 1.39, "F2": -0.71, "O3": -1.19, "O15": -1.19}, "homo_lumo_gap_eV": {"r²SCAN+rVV10": 3.46, "HSE06-D3(BJ)": 4.43}, "positions_Å": "Zn1 9.95 7.59 11.33; F2 10.49 6.78 12.77; O3 10.42 7.37 9.48; C4 9.91 8.07 8.55; C5 10.46 7.70 7.16; F6 10.28 6.40 6.93; F7 11.77 7.96 7.12; F8 9.86 8.39 6.18; C9 8.95 9.08 8.66; C10 8.42 9.47 9.89; C11 7.38 10.60 9.92; F12 7.11 11.09 8.71; F13 7.82 11.60 10.69; F14 6.24 10.14 10.45; O15 8.69 9.01 11.03; H16 8.62 9.58 7.77"}, {"state": "ZnF₂", "formula": "ZnF₂", "bonded_neighbours_Å": {"Zn1": "F3 1.71, F2 1.71"}, "bader_charges_e": {"Zn1": 1.36, "F3": -0.68}}]}, "run_times": ["r²SCAN+rVV10 relaxation in our DFT code, with the learned potential PET-MAD choosing the steps, 5 runs (144 to 160 atoms): 62 to 753 s each on 16 vCPUs (AMD EPYC, Intel Xeon).", "r²SCAN+rVV10 single point in our DFT code, with a search for lower electronic states, 5 runs (144 to 160 atoms): 62 to 258 s each on 16 vCPUs (AMD EPYC, Intel Xeon).", "search for low forms with the learned potential PET-MAD and D3(BJ), 6 runs (144 to 160 atoms): 1,535 to 5,389 s each on 16 vCPUs (AMD EPYC, Intel Xeon).", "rev-vdW-DF2 single point in our DFT code, with a search for lower electronic states, 4 runs (144 to 160 atoms): 82 to 203 s each on 16 vCPUs (Intel Xeon).", "RPBE single point in our DFT code, with a search for lower electronic states, 4 runs (144 to 160 atoms): 43 to 138 s each on 16 vCPUs (AMD EPYC, Intel Xeon).", "HSE06-D3(BJ) single point in our DFT code, with a search for lower electronic states, 4 runs (144 to 160 atoms): 328 to 779 s each on 16 vCPUs (AMD EPYC, Intel Xeon).", "ωB97M-V single point in our DFT code, with a search for lower electronic states, 3 runs (144 to 147 atoms): 1,286 to 1,938 s each on 16 vCPUs (AMD EPYC, Intel Xeon).", "a run of our DFT code that needed more memory (160 atoms): 1,313 s on 16 vCPUs (AMD EPYC).", "ωB97M-V single point in our DFT code, with a search for lower electronic states (160 atoms): 82 s on one H100.", "search for a molecule's low forms with the learned potential OrbMol-v2, 4 runs (2 to 16 atoms): 10 to 82 s each on 8 vCPUs (AMD EPYC).", "r²SCAN+rVV10 relaxation of a molecule in our DFT code, with the learned potential OrbMol-v2 choosing the steps, 4 runs (2 to 16 atoms): 12 to 58 s each on 16 vCPUs (AMD EPYC).", "r²SCAN+rVV10 single point of a molecule in our DFT code, with a search for lower electronic states, 2 runs (15 to 16 atoms): 29 to 61 s each on 16 vCPUs (AMD EPYC).", "rev-vdW-DF2 single point of a molecule in our DFT code, with a search for lower electronic states, 2 runs (15 to 16 atoms): 20 to 46 s each on 16 vCPUs (AMD EPYC).", "RPBE single point of a molecule in our DFT code, with a search for lower electronic states, 2 runs (15 to 16 atoms): 13 to 30 s each on 16 vCPUs (AMD EPYC).", "HSE06-D3(BJ) single point of a molecule in our DFT code, with a search for lower electronic states, 2 runs (15 to 16 atoms): 17 to 19 s each on one H200.", "ωB97M-V single point of a molecule in our DFT code, with a search for lower electronic states, 2 runs (15 to 16 atoms): 22 to 27 s each on one H200.", "r²SCAN+rVV10 single point of a molecule in our DFT code, with a search for lower electronic states, 2 runs (2 to 3 atoms): 30 to 32 s each on 8 vCPUs (AMD EPYC).", "rev-vdW-DF2 single point of a molecule in our DFT code, with a search for lower electronic states, 2 runs (2 to 3 atoms): 16 to 18 s each on 8 vCPUs (AMD EPYC).", "RPBE single point of a molecule in our DFT code, with a search for lower electronic states, 2 runs (2 to 3 atoms): 9 to 10 s each on 8 vCPUs (AMD EPYC).", "HSE06-D3(BJ) single point of a molecule in our DFT code, with a search for lower electronic states, 2 runs (2 to 3 atoms): 19 to 22 s each on 8 vCPUs (AMD EPYC).", "ωB97M-V single point of a molecule in our DFT code, with a search for lower electronic states, 2 runs (2 to 3 atoms): 60 to 66 s each on 8 vCPUs (AMD EPYC).", "r²SCAN+rVV10 single point of the bulk crystal in our DFT code, with a search for lower electronic states (6 atoms): 3 s on 16 vCPUs (AMD EPYC).", "rev-vdW-DF2 single point of the bulk crystal in our DFT code, with a search for lower electronic states (6 atoms): 4 s on 16 vCPUs (AMD EPYC).", "RPBE single point of the bulk crystal in our DFT code, with a search for lower electronic states (6 atoms): 3 s on 16 vCPUs (AMD EPYC).", "HSE06-D3(BJ) single point of the bulk crystal in our DFT code, with a search for lower electronic states (6 atoms): 47 s on 16 vCPUs (AMD EPYC).", "ωB97M-V single point of the bulk crystal in our DFT code, with a search for lower electronic states (6 atoms): 15 s on one H200."]}